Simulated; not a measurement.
{"formula": "MoAs2S", "space_group": "C2/m", "property": "relaxed structure and formation energy", "method": {"name": "r²SCAN", "program": "dft", "known_error": "On compounds other than oxides and halides in our tests, it missed measured formation enthalpies by 0.06 eV per atom and volumes by 1.6% on average. Its competing phases and elements may have used any of our builds. Put on one zero, their energies agreed within 0.13 meV per atom in nine of ten, but about one magnetic run in fifty ended in another state."}, "notes": ["A learned potential took the relaxation's first steps, and DFT finished it. No distortion of lower symmetry was looked for, except any that an order of spins or orbitals brings, so the crystal may be unstable against one.", "The hull is built from a list of measured and predicted phases of these elements, in the same method. Most of those were relaxed by a learned potential and then loosely by DFT, which in a few left the potential's cell as it was.", "In our tests the cohesive energies of 22 transition metals missed by 0.4 eV per atom on average, and a compound carries its elements' errors in proportion.", "The states at the Fermi level are averaged over about 0.1 eV.", "A label such as As1 counts that element's sites, in the structure's order.", "Our list of phases has no other structure of this formula, so none was compared."], "values": {"formation_energy_eV_per_atom": -0.405, "energy_above_hull_meV_per_atom": 62, "cohesive_energy_eV_per_atom": 3.99, "band_gap_eV": 0.0, "states_at_fermi_level_per_eV_per_atom": 0.18, "unenhanced_sommerfeld_coefficient_mJ_per_K2_per_mol_of_atoms": 0.43, "density_g_per_cm3": 5.73, "volume_Å3_per_atom": 20.12, "magnetic_order": "none", "dimensions_of_bonding": 3, "is_polar": false, "nearest_neighbours_Å": {"Mo–S": 2.35, "As–As": 2.44}, "neighbours": {"Mo": "3 S (2 at 2.35 and 1 at 2.40 Å), 3 As (2 at 2.66 and 1 at 2.69 Å) and 4 Mo (2 at 2.72 and 2 at 3.06 Å) [MoS₃As₃ octahedron, angles 70 to 110°]", "As1": "2 As at 2.44 and 2.47 Å (98° apart)", "As2": "1 As at 2.47 Å and 3 Mo (2 at 2.66 and 1 at 2.69 Å)", "S": "3 Mo (2 at 2.35 and 1 at 2.40 Å)"}, "lowest_mixture_of_other_formulas": [{"formula": "MoAs2", "space_group": "C2/m", "share_of_atoms": 0.375, "formation_energy_eV_per_atom": -0.267, "structure_is_from": "the Materials Project"}, {"formula": "MoS2", "space_group": "P6_3/mmc", "share_of_atoms": 0.375, "formation_energy_eV_per_atom": -0.977, "structure_is_from": "the Materials Project"}, {"formula": "As", "share_of_atoms": 0.25}], "energy_above_that_mixture_meV_per_atom": 62}, "structure": {"cell": {"a": 16.654, "b": 3.064, "c": 6.314, "beta": 92.68}, "sites": [["Mo", "4i", 0.2446, 0, 0.3222], ["As", "4i", 0.0273, 0, 0.8239], ["As", "4i", 0.1717, 0, 0.9323], ["S", "4i", 0.3542, 0, 0.5819]], "relaxed_in": "r²SCAN", "before_relaxation": {"source": "a calculated one from the Alexandria database", "space_group": "C2/m", "cell": {"a": 16.757, "b": 3.068, "c": 6.367, "beta": 92.95}, "sites": [["Mo", "4i", 0.2443, 0, 0.3213], ["As", "4i", 0.0262, 0, 0.8226], ["As", "4i", 0.1722, 0, 0.9326], ["S", "4i", 0.3542, 0, 0.581]]}}, "notes_on_the_results": {"notes": ["Through its 3 As and 3 S, Mo shares edges with 6 Mo.", "The formation energy is relative to bcc Mo, black As (not its usual form) and orthorhombic S₈.", "No moments survive from a start with parallel spins."]}, "run_times": {"relaxation_and_ground_state": ["The learned potential PET-MAD, first guess at the structure, which DFT may not use (8 atoms): 15 s on 4 vCPUs (Intel Xeon).", "r²SCAN single point, 2 runs (8 atoms): 14 s (60 k-points, spin-polarised) and 14 s (240 k-points, light settings) on 4 vCPUs (AMD EPYC).", "r²SCAN single point, 2 runs (8 atoms): 7 s (240 k-points, spin-polarised, light settings) and 9 s (640 k-points) on 16 vCPUs (AMD EPYC).", "r²SCAN relaxation, 2 runs (8 atoms): 16 s (240 k-points, 8 steps) and 18 s (640 k-points, 7 steps) on 16 vCPUs (AMD EPYC).", "r²SCAN single point with band energies (8 atoms, 320 k-points, bands at 404 k-points): 13 s on 16 vCPUs (AMD EPYC).", "Together these used 20 vCPU-minutes."]}}